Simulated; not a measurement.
{"formula": "YCo2In5", "space_group": "Immm", "property": "magnetic ground state among collinear orders", "method": {"name": "r²SCAN", "program": "dft", "known_error": "On metals of V to Ni other than oxides and halides in our tests, it told rightly whether a magnet has a net moment or is an antiferromagnet in 82 of 96, made strong magnets' net moments 14% too large on average, and gave moments to 13 of 22 that have no magnetic order. Its competing phases and elements may have used any of our builds. Put on one zero, their energies agreed within 0.13 meV per atom in nine of ten, but about one magnetic run in fifty ended in another state."}, "notes": ["The moments are spins alone, and a site's is that within a sphere whose radius is about 0.4 of its atom's shortest bond.", "r²SCAN puts the magnetic metals Cr, Fe and Co too low in energy beside many of their compounds, so one that has been made can seem unstable, most of all where that element is among its competing phases.", "Plain r²SCAN's moments in the antiferromagnetic metals that we tested were about right where the measured ones are large, but 1 to 2 μB too high where those are about 2 μB or less. Plain r²SCAN also gives moments, small or large, to many metals that have no magnetic order."], "caution": "Some of these results are doubtful; see the notes after them.", "values": {"magnetic_order": "antiferromagnetic", "kind_of_order_is_decided_in_this_method": true, "net_moment_μB_per_formula_unit": 0.0, "site_moments_μB": {"Y": [0.07, -0.07], "Co": [1.35, -1.35]}, "list_of_orders": [{"order": "the ground state's order (spins opposed in none of the Co–Co pairs at 4.18 Å, all at 4.43 Å and none at 5.12 Å)", "energy_meV_per_magnetic_atom": -15.9}, {"order": "spins opposed in all of the Co–Co pairs at 4.18 Å, half at 4.43 Å and none at 5.12 Å", "energy_meV_per_magnetic_atom": -15.1}, {"order": "spins opposed in none of the Co–Co pairs at 4.18 Å, none at 4.43 Å and all at 5.12 Å", "energy_meV_per_magnetic_atom": -9.7}, {"order": "spins opposed in none of the Co–Co pairs at 4.18 Å, all at 4.43 Å and all at 5.12 Å", "energy_meV_per_magnetic_atom": -0.8}, {"order": "parallel spins", "energy_meV_per_magnetic_atom": 0}]}, "structure": {"cell": {"a": 4.093, "b": 7.887, "c": 10.413}, "sites": [["Y", "2a", 0, 0, 0], ["Co", "4j", 0.5, 0, 0.2483], ["In", "2d", 0.5, 0, 0.5], ["In", "8l", 0, 0.1992, 0.3472]], "relaxed_in": "r²SCAN", "starting_structure": "a guess, made by putting other elements into a known structure and scaling its cell"}, "ground_state": {"method": "r²SCAN", "program": "dft", "energy_above_hull_meV_per_atom": 197}, "notes_on_the_results": {"notes": ["By their coarse meshes of k-points, the list's energies can be several meV off.", "Spins are parallel out to 4.09 Å, and opposed in all of the Co–Co pairs at 4.44 Å and in none at 5.17 Å. The spins form alternating (010) layers, 3.9 Å apart. Only some starts reach its moments, and DFT often gives such a metal moments that the real one lacks, so this one's may not be real.", "This is the lowest state found from 24 collinear starts. The list's distances and energies, per Co, are from rougher runs with fewer k-points, on one structure close to the final one. With the two compared states relaxed and with the full k-points, this state lies 21 meV per Co below parallel spins. The list leaves out further states, from +23 up.", "Parallel spins gain 62 meV per Co over the state without moments, to which they first led, when they are relaxed from the opposed order's symmetrised structure and larger moments. That shifts atoms by up to 0.18 Å, and the gain includes any tilts or other moves that come with it. The comparison of the orders is with that state."]}}